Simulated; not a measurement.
{"formula": "Y2AlGe2", "space_group": "P4/mbm", "property": "electric field gradients and quadrupole couplings", "method": {"name": "r²SCAN", "program": "dft", "known_error": "In our tests on 74 crystals, 83 quadrupole couplings of various elements lay typically 10% from the measured ones, and within 25% four times in five, though small ones can be far off."}, "notes": ["The gradients are for atoms at rest. Vzz is the tensor's principal value of largest size. A coupling is the size of eQVzz/h, for the isotope's tabulated quadrupole moment Q (Stone, IAEA, INDC(NDS)-0833, 2021)."], "caution": "Some of these results are doubtful; see the notes after them.", "values": {"sites": {"Y": {"Vzz_1e21_V_per_m2": 3.59, "asymmetry": 0.66}, "Al": {"Vzz_1e21_V_per_m2": -1.32, "asymmetry": 0.0, "Vzz_axis": "along c", "isotope": "27Al", "quadrupole_coupling_size_MHz": 4.68, "highest_NQR_line_MHz": 1.41}, "Ge": {"Vzz_1e21_V_per_m2": -10.8, "asymmetry": 0.4, "isotope": "73Ge", "quadrupole_coupling_size_MHz": 51.1, "highest_NQR_line_MHz": 8.4}}}, "structure": {"cell": {"a": 6.98, "c": 4.327}, "sites": [["Y", "4g", 0.1771, 0.6771, 0], ["Al", "2b", 0, 0, 0.5], ["Ge", "4h", 0.3714, 0.8714, 0.5]], "relaxed_in": "r²SCAN", "starting_structure": "a calculated one from the Alexandria database"}, "ground_state": {"method": "r²SCAN", "program": "dft", "energy_above_hull_meV_per_atom": 24, "magnetic_order": "none"}, "notes_on_the_results": {"notes": ["By Löwdin's projections, Al's p orbital along the axis of Vzz holds 0.87 electrons, and the two across it 0.65 each on average. These counts move charge from anions to cations, so they compare only between sites with like neighbours, and to about 0.03 electron. In our tests such counts followed large changes of a gradient, but not always those of about 10%.", "At Y and Ge, a coarser mesh of k-points may change the gradient by up to a quarter, or by 0.04 × 10²¹ V/m² where it is small.", "The remaining notes are on the crystal's structure and ground state.", "Another structure of this formula, one built by analogy with a form of Y₂AlSi₂, in space group Immm, lies 18 meV per atom below the crystal."]}, "run_times": {"this_property": ["r²SCAN single point with electric field gradients (10 atoms, 1,944 k-points): 8 s on 16 vCPUs (AMD EPYC).", "r²SCAN single point with electric field gradients (10 atoms, 882 k-points): 43 s on 4 vCPUs (Intel Xeon).", "r²SCAN single point (10 atoms, 400 k-points): 31 s on 4 vCPUs (Intel Xeon).", "Together these used 7.1 vCPU-minutes."]}}